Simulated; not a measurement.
{"formula": "Ba2S3", "space_group": "I4_1md", "property": "thermal expansion", "method": {"name": "the quasi-harmonic approximation to first order (Grüneisen's relation), by finite displacements in r²SCAN+rVV10", "program": "The DFT code for the forces and stresses, with our own scripts for the phonons and their sums", "known_error": "In our test of r²SCAN on 31 insulators without moments, mostly simple and all bonded in three dimensions, the mean coefficient near 300 K was typically 9% from the measured one, and nine in ten were within 20%, while the seven whose axes were compared, all uniaxial, were typically 1 × 10⁻⁶/K off along an axis and 4 at worst, which a crystal that expands more may exceed."}, "notes": ["The phonons are frozen waves at 3 special wavevectors, in supercells of up to 40 atoms, with the crystal pulled and pushed by up to 0.8%.", "The modes and the stiffness are kept as at 0 K, so above 300 K a real crystal's coefficient usually rises further than these do.", "The listed modes are at the volume of 0 K, and their Grüneisen parameters are for pressure from all sides. A single mode's is less sure than a group's, above all at a low frequency.", "Left out are defects, melting and other changes of phase, and any anharmonicity beyond the modes' shift with strain.", "A mean coefficient is over the directions, and at one temperature unless a range is named. The bulk moduli are Reuss's bound. Those at 0 and 300 K are the static lattice's at those temperatures' volumes, so they have only the softening that comes from swelling. The modes are grouped by frequency, and their Grüneisen parameters are weighted by heat capacity. Those, the thermal pressures and any compliances are at the volume of 0 K with zero-point motion, and the mean coefficient is the thermal pressure over three times the modulus there.", "Wavevectors q are in the reciprocal axes of the conventional cell.", "The remaining notes are on the crystal's structure and ground state.", "The gap in r²SCAN+rVV10 is typically 20 to 30% too narrow, by our tests."], "caution": "Some of these results are doubtful; see the notes after them.", "structure": {"cell": {"a": 5.949, "c": 16.089}, "sites": [["Ba", "4a", 0, 0, 0], ["Ba", "4a", 0, 0, 0.4003], ["S", "4a", 0, 0, 0.1978], ["S", "8b", 0, 0.3227, 0.8376]], "relaxed_in": "r²SCAN+rVV10", "starting_structure": "a calculated one from the Materials Project"}, "values": {"mean_linear_expansion_at_300_K_1e-6_per_K": 20, "expansion_by_axis_at_300_K_1e-6_per_K": {"a": 27, "b": 27, "c": 7.6}, "thermal_pressure_by_axis_at_300_K_MPa_per_K": {"a": 2.3, "b": 2.3, "c": 2.3}, "compliances_at_0_K_per_TPa": {"S11 + S12": 18.7, "S13": -6.88, "S33": 16.9}, "mean_linear_expansion_by_temperature_1e-6_per_K": {"100 K": 16.1, "200 K": 19.6, "300 K": 20, "400 K": 21, "500 K": 21, "700 K": null, "1000 K": null, "1300 K": null}, "mean_linear_expansion_from_300_to_1000_K_1e-6_per_K": null, "fully_quasi_harmonic_expansion_at_300_K_1e-6_per_K": null, "mean_gruneisen_parameter_at_300_K": 1.68, "mean_frequency_by_third_of_the_modes_cm-1": {"lowest": 63, "middle": 132, "highest": 266}, "gruneisen_parameter_by_third_of_the_modes": {"lowest": 1.9, "middle": 1.8, "highest": 1.2}, "part_of_mean_expansion_by_third_of_the_modes_1e-6_per_K": {"lowest": 8.3, "middle": 7.6, "highest": 4.6}, "thermal_pressure_at_300_K_MPa_per_K": 2.3, "zero_point_swelling_percent_of_volume": 0.56, "volume_at_300_K_Å3_per_atom": 29.04, "density_at_300_K_g_per_cm3": 4.24, "static_bulk_modulus_GPa": 38, "bulk_modulus_at_0_K_GPa": 37, "bulk_modulus_at_300_K_GPa": 35, "heat_capacity_at_constant_pressure_at_300_K_J_per_K_mol_atoms": 24.2, "specific_heat_at_300_K_J_per_g_K": 0.326, "calculated_wavevectors": [{"at": "q = (1/4, 0, 1/4)", "percent_of_zone": 25.0, "modes_as_cm-1_and_gruneisen_parameter": [[26, 1.3], [29, 2.1], [41, 2.7], [42, 2.4], [61, 2.0], [69, 1.4], [75, 1.0], [75, 0.8], [79, 1.4], [86, 2.1], [96, 0.9], [97, 1.1], [112, 0.9], [120, 1.2], [132, 3.1], [140, 2.6], [150, 2.8], [155, 2.7], [160, 1.2], [166, 1.1], [190, 1.03], [192, 1.8], [202, 1.05], [204, 1.84], [210, 1.57], [221, 1.56], [224, 1.79], [253, 1.3], [477, -0.04], [478, -0.03]]}, {"at": "q = (1/4, 0, 3/4)", "percent_of_zone": 25.0, "modes_as_cm-1_and_gruneisen_parameter": [[32, 2.6], [35, 2.7], [44, 1.7], [51, 1.8], [63, 0.7], [65, 1.9], [72, 1.6], [77, 1.3], [78, 1.2], [86, 1.4], [92, 1.2], [96, 1.0], [105, 1.2], [117, 1.2], [131, 2.9], [133, 3.0], [150, 2.7], [155, 2.7], [162, 1.2], [170, 1.19], [189, 1.08], [191, 1.62], [203, 1.12], [205, 1.8], [213, 1.65], [224, 1.79], [228, 1.38], [248, 1.33], [477, -0.04], [478, -0.03]]}, {"at": "q = (1/2, 1/4, 1/4)", "percent_of_zone": 50.0, "modes_as_cm-1_and_gruneisen_parameter": [[31, 6.3], [44, 2.3], [59, 1.6], [60, 2.1], [68, 1.6], [75, 1.5], [78, 1.6], [78, 1.7], [83, 1.2], [92, 1.8], [97, 0.8], [104, 1.4], [116, 1.7], [125, 2.0], [130, 2.1], [140, 2.3], [149, 2.8], [152, 1.7], [156, 2.2], [159, 1.2], [188, 1.6], [191, 1.87], [195, 1.21], [201, 1.39], [222, 1.45], [230, 1.33], [239, 1.46], [246, 1.3], [477, -0.03], [478, -0.02]]}]}, "measured": ["Measured: density 4.13 g/cm³ (single crystal, X-ray density, X-ray diffraction)."], "ground_state": {"method": "r²SCAN+rVV10", "program": "dft", "energy_above_hull_meV_per_atom": 39, "magnetic_order": "none"}, "notes_on_the_results": {"notes": ["As a check, a set that samples the zone more coarsely (3 special wavevectors, in supercells of up to 20 atoms) gives a mean coefficient of 20.9 × 10⁻⁶/K and a mean Grüneisen parameter of 1.71, both at 300 K. Along an axis the two sets' coefficients differ by up to 2.2 × 10⁻⁶/K. Both sets were chosen from the lattice alone, since none of the learned potentials could guide the choice.", "By 700 K its length along an axis has changed by over 1.7%, beyond which this first-order theory isn't trusted. At face value, and if the crystal stays solid, its mean coefficients in 10⁻⁶/K are 21.1 at 700 K, 21.2 at 1000 K, 21.2 at 1300 K and an average of 21.0 from 300 to 1000 K, none of which is counted as a result.", "The full quasi-harmonic approximation, which lets the crystal soften as it swells, gives 23.6 × 10⁻⁶/K, which differs by over 15%, and so isn't counted as a result. In our test on alkali halides it was 30 to 60% above measurement in PBEsol, and 10 to 25% in r²SCAN, while the first-order value was within 10% in both. Here the full approximation takes each frequency as a straight line in the strain. In our test on seven cubic crystals, a fifth to a third of its rise over the first-order value came from that simplification.", "In the coarser set of wavevectors, the Grüneisen parameters of the groups of modes differ by up to 0.08, and their mean frequencies by up to 1%.", "Modes with a negative Grüneisen parameter cancel under 1% of what the rest adds to the mean coefficient. In the coarser set that share is 0%.", "In DFT the crystal has no imaginary mode at the wavevectors that were calculated for these numbers, at the volume that it has at rest. But in the learned potentials PET-OMAD, PET-MAD and PET-OMat, which relax the structure in place of DFT, the crystal has imaginary modes of 40i, 12i and 62i cm⁻¹ at rest or under a slight strain. None of the distortions that DFT tried, which a separate search in learned potentials chose and which were frozen in with nothing relaxed, lowers its energy by as much as 0.3 meV per atom. If it has a very soft mode after all, so few wavevectors miss what that adds.", "A separate calculation of its harmonic spectrum, by frozen waves, found no imaginary mode at its own wavevectors."]}, "run_times": {"this_property": ["The learned potential PET-OMAD, relaxation, and quasi-harmonic phonons in supercells (10-atom unit cell): 45 s on 4 vCPUs (AMD EPYC).", "The learned potential PET-MAD, relaxation, and quasi-harmonic phonons in supercells (10-atom unit cell): 62 s on 4 vCPUs (AMD EPYC).", "The learned potential PET-OMat, relaxation, and quasi-harmonic phonons in supercells (10-atom unit cell): 45 s on 4 vCPUs (AMD EPYC).", "The learned potential PET-MAD, search for soft phonons and shears in small supercells, with nothing relaxed (10-atom unit cell, 4 irreducible q-points): 23 s on 4 vCPUs (AMD EPYC).", "The learned potential PET-OMat, search for soft phonons and shears in small supercells, with nothing relaxed (10-atom unit cell, 4 irreducible q-points): 17 s on 4 vCPUs (AMD EPYC).", "r²SCAN+rVV10 single point, 20 runs: from 11 s (10 atoms, 100 k-points) to 36 s (20 atoms, 100 k-points) on 4 vCPUs (Intel Xeon), summing to 6.9 min.", "r²SCAN+rVV10 single point, 404 runs: from 5 s (10 atoms, 147 k-points) to 95 s (40 atoms, 36 k-points) on 16 vCPUs, summing to 4.4 h.", "Together these used 70 vCPU-hours."]}}